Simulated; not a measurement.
{"material": "amorphous SiO₂/largely crystalline HfO₂ with an oxide layer of 50% Sc and 50% Tc", "family": "dipole layers between amorphous silica and largely crystalline hafnia", "design": {"dopant": "Sc", "codopant": "Tc", "share": 50}, "added_cations_1e14_per_cm2": {"Sc": 3.63, "Tc": 3.63}, "method": "Learned potentials made this structure. NEP89 quenched the two films, and PET-MAD relaxed them, and then, with every mass set to 25 u, melted the middle of the stack at 5000 K, held it at 3200 K for 4.5 ps, cooled it to 1400 K in 9 ps and then to 100 K, and relaxed it. r²SCAN at 500 eV (PAW, Γ point, dipole correction) then relaxed it for up to 12 steps, towards 0.12 eV/Å. Atoms tagged 0 stayed where the potentials put them, and those tagged 2 moved as one body. The undoped stacks' and crystalline oxides' values were calculated beforehand in the DFT code, with the same PAW files. A threshold shift is the vacuum step of a blank, which is the same stack with a layer of HfO₂, less this stack's. In trials with Tc alone, no chain of bonds joined the silica to the hafnia in 8 of 11 cells. The shift of such a cell is that of two separate faces with the oxide between them, and not of a bonded gate stack.", "check_against_measurements": "This method missed its check: for six elements, differences between mean shifts were 0.32 V off, where 0.25 was allowed and predicting no change gives 0.44. That supports a large change's direction, and not its size. The other quantities are unchecked. Measured with Sc alone, in other stacks: −0.05 V for a whole film of its oxide, with fixed charge taken out (Adachi et al., ECS Transactions 11(4), 157, 2007). No measured shift was compared for Tc.", "limits": "There is no silicon channel, gate metal or fixed charge, and the layer was put at the interface by hand. The potentials have no explicit long-range electrostatics. PET-MAD's energies favour large dipoles more than r²SCAN's do, so it probably exaggerates differences between layers. The slab's free faces can set its gap. The melt's height is fixed by an assumed volume for each oxide, which the added thickness mostly repeats.", "note": "This is one small glass. Its step scatters from glass to glass by 0.6 to 1.2 V, depending on the layer, so only the mean of many is a prediction. A state's shares are as the DFT code divides it among the atoms, and another division would give other shares.", "zero_of_the_shifts": "The blank only adds HfO₂ to HfO₂, which should shift nothing, yet its vacuum step lies 0.26 ± 0.05 V from that of the stack with no layer, for an unknown cause. So the zero of these shifts is unsure by about that much, and those from the blank were mostly more negative than the measured ones. This layer's mean shift is negative from the blank and positive from the stack with no layer, so the calculation doesn't show which way it moves a threshold.", "threshold_shift_of_all_cells_V": {"mean": -0.241, "standard_error": 0.084, "cells": 105, "mean_from_the_stack_with_no_layer": 0.039}, "left_out_of_the_mean_because": "the gap was under 0.2 eV", "r2SCAN": {"vacuum_step_hafnia_less_silica_eV": -0.926, "slab_gap_eV": 0.191, "highest_filled_state_shares": {"O": 0.95, "Si": 0.0, "Hf": 0.05, "Tc": 0.0, "Sc": 0.0}, "lowest_empty_state_shares": {"O": 0.48, "Si": 0.01, "Hf": 0.02, "Tc": 0.49, "Sc": 0.0}, "threshold_shift_V": -1.077, "largest_force_left_eV_per_angstrom": 0.091, "dopants": {"Sc": {"effective_coordination_number": 4.67, "oxygen_bond_angstrom": 2.069, "share_of_its_oxygens_on_Si": 0.26, "share_of_its_oxygens_on_Hf": 0.58}, "Tc": {"effective_coordination_number": 4.24, "oxygen_bond_angstrom": 1.754, "share_of_its_oxygens_on_Si": 0.16, "share_of_its_oxygens_on_Hf": 0.37}}, "Si_O_Si_bridges": 42, "oxygens_on_one_Si": 12, "O_O_bonds": 0}, "structure_from_the_learned_potentials": {"cell_angstrom": [10.5, 10.5, 31.0], "elements": "O O Si O Si Si Si O O O O Si O O O O O O O Si O Si O Si O Si Si O O Si O Si O O O O O Si O O Si O Si Si O O Si O O O O Si Si O O O Si O Si O O O O O O O O Si O Si Si O Hf O O Hf O Hf O O Hf O Hf O O O O O Hf Hf O O Hf O O O O Hf O O Hf O O O O O O O Hf Hf O O O O Hf O Hf O Hf Hf O O Hf Hf Hf O O Hf O O Hf O Hf O O O O Hf O Hf O O O O O O O O O Tc O O O O O Sc Sc Tc Tc O O O Tc O O Sc O O O Sc O O", "tags": "0111000110110110100101010110110110111100010001011111101100011000100111012211111112222121122112112121121111221221212222211222112122222111221121211111111111111111111111111111", "positions_angstrom": [[1.367, 3.552, 9.153], [3.179, 2.997, 10.98], [6.912, 4.846, 9.682], [5.788, 2.482, 11.912], [2.68, 0.043, 7.357], [1.785, 3.06, 7.656], [7.221, 2.867, 6.041], [2.738, 4.474, 14.136], [8.851, 9.03, 11.049], [1.906, 1.447, 7.589], [6.259, 9.371, 11.52], [3.243, 5.965, 13.692], [5.672, 4.278, 8.744], [9.942, 5.987, 13.209], [6.412, 5.781, 10.933], [3.459, 10.0, 8.703], [3.425, 1.991, 13.307], [0.466, 3.497, 6.731], [2.461, 7.602, 8.683], [2.333, 2.939, 14.179], [6.526, 1.433, 5.64], [0.174, 9.823, 13.54], [8.234, 2.994, 7.393], [7.541, 9.914, 10.69], [9.153, 5.465, 6.664], [6.095, 5.864, 12.521], [7.424, 2.47, 11.503], [6.089, 9.77, 6.874], [7.75, 0.971, 11.014], [4.668, 9.564, 11.833], [8.081, 5.749, 8.982], [10.441, 8.721, 10.876], [0.574, 2.191, 11.297], [5.876, 3.805, 6.254], [5.591, 6.99, 20.583], [0.204, 7.119, 10.973], [8.712, 2.824, 12.491], [1.577, 3.353, 10.733], [10.291, 7.312, 7.977], [7.688, 7.738, 7.452], [4.943, 3.433, 7.565], [6.886, 9.638, 20.269], [8.811, 6.591, 7.784], [9.366, 3.856, 6.511], [3.839, 0.305, 6.21], [3.871, 8.508, 10.86], [5.399, 0.698, 6.606], [4.188, 0.533, 11.319], [1.125, 4.714, 11.466], [9.872, 0.706, 13.271], [1.992, 6.662, 12.932], [0.674, 6.109, 12.161], [10.201, 2.164, 12.693], [5.242, 8.067, 8.664], [7.59, 3.527, 10.309], [0.77, 2.844, 13.745], [3.756, 8.474, 9.235], [8.5, 3.417, 5.122], [6.584, 8.789, 8.041], [4.393, 9.46, 13.438], [0.76, 9.41, 12.074], [1.533, 9.385, 7.061], [3.312, 3.668, 7.354], [7.314, 9.8, 9.09], [4.486, 5.8, 12.637], [0.505, 9.265, 9.454], [5.182, 1.82, 7.797], [4.826, 6.156, 19.416], [6.718, 4.5, 13.217], [4.204, 2.052, 11.834], [1.046, 8.33, 8.24], [1.438, 10.063, 14.496], [8.517, 9.696, 24.344], [5.019, 0.632, 25.871], [0.183, 6.223, 21.197], [1.536, 0.881, 19.642], [0.968, 3.66, 16.849], [7.507, 5.911, 17.152], [7.033, 2.181, 14.609], [8.23, 9.41, 17.765], [8.621, 0.289, 20.573], [10.265, 5.564, 24.062], [1.513, 4.445, 24.348], [3.267, 0.308, 24.059], [3.266, 5.556, 24.053], [6.802, 9.783, 15.357], [10.267, 0.313, 24.052], [8.784, 6.25, 18.757], [2.986, 8.732, 17.956], [6.767, 7.032, 25.444], [1.515, 0.63, 25.872], [9.704, 8.905, 19.972], [5.374, 0.557, 20.236], [1.513, 3.072, 25.822], [2.93, 0.942, 21.134], [6.315, 7.226, 16.416], [5.012, 3.074, 25.826], [8.794, 5.433, 20.665], [3.265, 3.03, 23.866], [8.546, 9.413, 22.232], [7.095, 2.871, 21.789], [8.514, 5.884, 25.878], [3.835, 7.053, 18.506], [3.688, 3.766, 17.338], [2.63, 7.19, 21.161], [1.26, 9.41, 22.197], [10.266, 8.287, 23.865], [6.766, 8.285, 23.861], [6.655, 8.264, 21.687], [10.267, 7.034, 25.45], [5.016, 5.882, 25.867], [1.358, 5.536, 19.048], [10.267, 3.037, 23.864], [8.496, 4.314, 22.286], [3.267, 7.029, 25.441], [3.266, 8.281, 23.857], [10.268, 1.78, 25.446], [6.768, 0.313, 24.054], [6.767, 1.778, 25.449], [3.842, 3.031, 21.44], [8.45, 1.505, 22.075], [8.518, 0.63, 25.872], [1.516, 9.695, 24.343], [3.267, 1.779, 25.45], [10.143, 8.169, 21.747], [5.2, 4.172, 22.218], [8.516, 8.326, 25.818], [3.068, 9.247, 21.33], [5.016, 8.324, 25.815], [8.518, 3.072, 25.82], [5.016, 4.441, 24.347], [6.767, 5.56, 24.056], [8.517, 4.447, 24.35], [7.094, 3.768, 16.853], [4.974, 9.476, 22.104], [1.997, 2.917, 19.246], [1.519, 8.324, 25.816], [5.018, 9.695, 24.343], [5.34, 1.653, 21.923], [8.698, 7.017, 14.332], [1.518, 5.883, 25.873], [7.135, 1.613, 19.85], [6.761, 3.034, 23.869], [2.627, 2.098, 15.548], [9.596, 8.744, 14.057], [8.259, 7.002, 21.644], [10.16, 1.189, 19.724], [3.91, 9.389, 16.238], [6.1, 0.831, 17.619], [7.414, 0.066, 16.767], [9.041, 7.13, 16.317], [8.585, 1.206, 16.402], [1.842, 9.414, 19.632], [4.675, 2.46, 19.606], [6.769, 7.071, 13.418], [9.861, 7.963, 18.04], [5.187, 8.128, 15.102], [6.707, 3.788, 14.95], [1.989, 5.64, 20.587], [2.235, 0.961, 17.72], [3.794, 5.026, 20.15], [1.954, 4.255, 21.759], [2.291, 2.841, 17.462], [5.065, 3.963, 15.204], [7.972, 5.186, 15.219], [3.2, 0.103, 14.809], [7.432, 4.064, 20.063], [4.205, 9.62, 19.495], [3.777, 6.821, 14.912], [6.28, 3.23, 18.655], [1.17, 8.198, 17.458], [5.877, 5.345, 18.484]]}, "structure_after_r2SCAN": {"cell_angstrom": [10.5, 10.5, 31.0], "elements": "O O Si O Si Si Si O O O O Si O O O O O O O Si O Si O Si O Si Si O O Si O Si O O O O O Si O O Si O Si Si O O Si O O O O Si Si O O O Si O Si O O O O O O O O Si O Si Si O Hf O O Hf O Hf O O Hf O Hf O O O O O Hf Hf O O Hf O O O O Hf O O Hf O O O O O O O Hf Hf O O O O Hf O Hf O Hf Hf O O Hf Hf Hf O O Hf O O Hf O Hf O O O O Hf O Hf O O O O O O O O O Tc O O O O O Sc Sc Tc Tc O O O Tc O O Sc O O O Sc O O", "tags": "0111000110110110100101010110110110111100010001011111101100011000100111012211111112222121122112112121121111221221212222211222112122222111221121211111111111111111111111111111", "positions_angstrom": [[1.367, 3.552, 9.153], [3.165, 2.983, 10.957], [6.91, 4.849, 9.68], [5.776, 2.479, 11.866], [2.68, 0.043, 7.357], [1.785, 3.06, 7.656], [7.221, 2.867, 6.041], [2.722, 4.452, 14.135], [8.864, 9.04, 11.046], [1.906, 1.447, 7.589], [6.276, 9.376, 11.513], [3.211, 5.957, 13.703], [5.672, 4.278, 8.744], [9.904, 5.962, 13.174], [6.379, 5.785, 10.918], [3.459, 10.0, 8.703], [3.428, 1.986, 13.273], [0.466, 3.497, 6.731], [2.461, 7.602, 8.683], [2.334, 2.911, 14.156], [6.526, 1.433, 5.64], [0.188, 9.802, 13.511], [8.234, 2.994, 7.393], [7.556, 9.921, 10.683], [9.153, 5.465, 6.664], [6.052, 5.856, 12.501], [7.422, 2.471, 11.5], [6.089, 9.77, 6.874], [7.762, 0.98, 10.998], [4.684, 9.558, 11.807], [8.081, 5.749, 8.982], [10.449, 8.714, 10.872], [0.55, 2.2, 11.291], [5.876, 3.805, 6.254], [5.494, 6.893, 20.55], [0.196, 7.11, 10.961], [8.688, 2.804, 12.532], [1.566, 3.349, 10.728], [10.291, 7.312, 7.977], [7.688, 7.738, 7.452], [4.943, 3.433, 7.565], [6.909, 9.419, 20.2], [8.811, 6.591, 7.784], [9.366, 3.856, 6.511], [3.839, 0.305, 6.21], [3.876, 8.496, 10.858], [5.399, 0.698, 6.606], [4.19, 0.522, 11.296], [1.128, 4.708, 11.467], [9.872, 0.67, 13.209], [1.955, 6.648, 12.948], [0.654, 6.098, 12.152], [10.187, 2.146, 12.688], [5.242, 8.067, 8.664], [7.604, 3.548, 10.326], [0.767, 2.796, 13.755], [3.756, 8.474, 9.235], [8.5, 3.417, 5.122], [6.584, 8.789, 8.041], [4.41, 9.438, 13.406], [0.798, 9.386, 12.057], [1.533, 9.385, 7.061], [3.312, 3.668, 7.354], [7.314, 9.8, 9.09], [4.447, 5.785, 12.636], [0.505, 9.265, 9.454], [5.182, 1.82, 7.797], [4.833, 6.107, 19.302], [6.668, 4.477, 13.187], [4.201, 2.044, 11.798], [1.046, 8.33, 8.24], [1.425, 10.054, 14.495], [8.549, 9.561, 24.264], [5.051, 0.497, 25.791], [0.216, 6.062, 21.14], [1.562, 0.736, 19.587], [1.423, 3.788, 16.876], [7.496, 5.878, 17.112], [6.72, 2.165, 14.59], [8.434, 9.645, 17.692], [8.635, 0.112, 20.438], [10.296, 5.429, 23.982], [1.544, 4.31, 24.268], [3.299, 0.173, 23.979], [3.297, 5.42, 23.973], [6.949, 9.654, 15.263], [10.299, 0.178, 23.971], [8.793, 6.191, 18.689], [2.992, 8.686, 17.845], [6.799, 6.896, 25.364], [1.547, 0.495, 25.792], [9.756, 8.78, 19.906], [5.407, 0.338, 20.319], [1.544, 2.937, 25.742], [2.914, 0.746, 21.137], [6.276, 7.188, 16.434], [5.044, 2.939, 25.746], [8.842, 5.237, 20.529], [3.296, 2.895, 23.786], [8.565, 9.246, 22.142], [7.125, 2.728, 21.7], [8.546, 5.749, 25.798], [3.857, 7.01, 18.396], [4.108, 3.252, 17.409], [2.572, 7.015, 21.052], [1.288, 9.22, 22.116], [10.297, 8.152, 23.785], [6.798, 8.15, 23.781], [6.691, 8.08, 21.638], [10.298, 6.899, 25.37], [5.048, 5.747, 25.787], [1.251, 5.247, 19.044], [10.299, 2.902, 23.784], [8.505, 4.176, 22.185], [3.299, 6.894, 25.36], [3.298, 8.146, 23.777], [10.299, 1.645, 25.366], [6.8, 0.178, 23.974], [6.799, 1.643, 25.369], [3.856, 2.717, 21.587], [8.445, 1.336, 21.943], [8.549, 0.495, 25.792], [1.548, 9.56, 24.263], [3.298, 1.644, 25.37], [10.148, 8.008, 21.681], [5.182, 4.031, 22.112], [8.547, 8.191, 25.737], [3.071, 9.069, 21.257], [5.047, 8.188, 25.735], [8.55, 2.937, 25.739], [5.047, 4.306, 24.267], [6.799, 5.425, 23.976], [8.548, 4.312, 24.269], [7.111, 3.733, 16.779], [4.997, 9.346, 22.002], [2.166, 2.738, 19.206], [1.55, 8.189, 25.736], [5.049, 9.56, 24.263], [5.368, 1.461, 22.027], [8.675, 7.016, 14.287], [1.55, 5.748, 25.793], [7.095, 1.387, 19.752], [6.793, 2.898, 23.788], [2.666, 2.038, 15.507], [9.607, 8.718, 14.005], [8.265, 6.821, 21.476], [10.198, 1.079, 19.669], [3.959, 9.387, 16.174], [6.428, 1.093, 17.254], [7.655, 0.139, 16.489], [8.994, 7.155, 16.267], [8.864, 1.121, 15.878], [1.866, 9.28, 19.57], [4.733, 2.304, 19.737], [6.724, 7.058, 13.401], [9.869, 7.936, 17.952], [5.215, 8.094, 15.071], [6.633, 3.814, 14.94], [2.009, 5.429, 20.532], [2.209, 0.807, 17.632], [3.729, 5.0, 19.989], [1.956, 4.097, 21.722], [2.517, 2.658, 17.441], [5.045, 4.235, 15.232], [7.954, 5.189, 15.166], [3.22, 0.056, 14.735], [7.501, 3.853, 19.922], [4.21, 9.581, 19.383], [3.744, 6.833, 14.909], [6.239, 3.023, 18.571], [1.191, 8.111, 17.37], [5.893, 5.244, 18.456]]}, "run_times": ["melt and quench of 2 cells with the learned potential PET-MAD, 64 runs (172 atoms): 2,296 to 7,483 s each on 4 vCPUs (AMD EPYC, Intel Xeon).", "r²SCAN relaxation, 128 runs (172 atoms): 174 to 1,281 s each on 16 vCPUs (AMD EPYC, Intel Xeon).", "HSE06 single point, 4 runs (172 atoms): 741 to 2,002 s each on 16 vCPUs (AMD EPYC, Intel Xeon)."]}